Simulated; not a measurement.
{"formula": "Cs2Tl4O7", "space_group": "P-31m", "property": "electric field gradients and quadrupole couplings", "method": {"name": "r²SCAN", "program": "dft", "known_error": "In our tests on 74 crystals, 83 quadrupole couplings of various elements lay typically 10% from the measured ones, and within 25% four times in five, though small ones can be far off."}, "notes": ["The gradients are for atoms at rest. Vzz is the tensor's principal value of largest size. A coupling is the size of eQVzz/h, for the isotope's tabulated quadrupole moment Q (Stone, IAEA, INDC(NDS)-0833, 2021). A site's number counts its element's sites in the structure's order.", "Spin–orbit coupling is left out, which can move the gradients at and beside Tl. In our tests it moved some heavy elements' by next to nothing, and Bi's in Bi₂Se₃ by over half.", "We haven't compared a gradient at Tl1 and Tl2 with measurement, so the known error doesn't cover it."], "caution": "Some of these results are doubtful; see the notes after them.", "values": {"sites": {"Cs": {"Vzz_1e21_V_per_m2": -9.89, "asymmetry": 0.0, "isotope": "133Cs", "quadrupole_coupling_size_MHz": 0.82, "highest_NQR_line_MHz": 0.176}, "Tl1": {"Vzz_1e21_V_per_m2": 5.15, "asymmetry": 0.0}, "Tl2": {"Vzz_1e21_V_per_m2": 7.72, "asymmetry": 0.0}, "O1": {"Vzz_1e21_V_per_m2": 14.3, "asymmetry": 0.0, "Vzz_axis": "along c (towards a neighbouring Tl)", "isotope": "17O", "quadrupole_coupling_size_MHz": 8.84, "highest_NQR_line_MHz": 2.65}, "O2": {"Vzz_1e21_V_per_m2": 7.87, "asymmetry": 0.91, "Vzz_axis": "towards a neighbouring Tl", "isotope": "17O", "quadrupole_coupling_size_MHz": 4.87, "highest_NQR_line_MHz": 1.31}}}, "structure": {"cell": {"a": 5.943, "c": 7.633}, "sites": [["Cs", "2c", "1/3", "2/3", 0], ["Tl", "2d", "1/3", "2/3", 0.5], ["Tl", "2e", 0, 0, 0.2809], ["O", "1a", 0, 0, 0], ["O", "6k", 0.3586, 0, 0.3344]], "relaxed_in": "r²SCAN", "starting_structure": "a calculated one, made by putting other elements into a structure from the Materials Project or the Crystallography Open Database and relaxing it with the learned potential PET-OMat"}, "ground_state": {"method": "r²SCAN", "program": "dft", "energy_above_hull_meV_per_atom": 14, "magnetic_order": "none"}, "notes_on_the_results": {"notes": ["By Löwdin's projections, O1's p orbital along the axis of Vzz holds 1.42 electrons, and the two across it 1.77 each on average; O2's p orbital along the axis of Vzz holds 1.50 electrons, and the two across it 1.69 each on average. These counts move charge from anions to cations, so they compare only between sites with like neighbours, and to about 0.03 electron. In our tests such counts followed large changes of a gradient, but not always those of about 10%.", "Where the asymmetry is near 1, Vzz's sign and axis say little.", "The remaining notes are on the crystal's structure and ground state.", "In r²SCAN, a gap as narrow as this crystal's is often half the real one, or less."]}, "run_times": {"this_property": ["r²SCAN single point with electric field gradients (13 atoms, 245 k-points): 19 s on 4 vCPUs (Intel Xeon).", "r²SCAN single point (13 atoms, 245 k-points): 20 s on 4 vCPUs (Intel Xeon).", "Together these used 2.6 vCPU-minutes."]}}